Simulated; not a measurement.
{"formula": "Li4P2S6", "space_group": "P-3m1", "property": "Bader charges", "method": {"name": "r²SCAN, with Bader's analysis of the density", "program": "our DFT code", "known_error": "In our tests on over 100 crystals, our DFT code's and VASP's mean charges of an element differed by 0.01 e in the median, and by about 0.3 e at most, in perchlorates, where our DFT code's match a calculation with all the electrons."}, "notes": ["A Bader charge is not an oxidation state: in a salt it's usually smaller, and in an alloy it also counts how the atoms share the space.", "Our own script averages the atoms' charges, and gives any maximum of the density on a bond between two like atoms of a non-metal or metalloid to those atoms.", "The remaining notes are on the crystal's structure and ground state.", "The gap in r²SCAN is typically 20 to 30% too narrow, by our tests."], "caution": "The crystal's structure or ground state is in some doubt; see the notes after the results.", "values": {"mean_charges_e": {"Li": 0.9, "P": 1.33, "S": -1.04}, "mean_basin_volumes_Å3": {"Li": 3.7, "P": 11.1, "S": 29.2}}, "structure": {"cell": {"a": 10.54, "c": 6.609}, "sites": [["Li", "6g", 0.3332, 0, 0], ["Li", "6h", 0.3334, 0, 0.5], ["P", "2c", 0, 0, 0.1697], ["P", "2d", "1/3", "2/3", 0.3238], ["P", "2d", "1/3", "2/3", 0.6652], ["S", "6i", 0.1082, 0.8918, 0.2412], ["S", "6i", 0.2253, 0.7747, 0.739], ["S", "6i", 0.4416, 0.5584, 0.2532]], "relaxed_in": "r²SCAN", "starting_structure": "a measured one from the Crystallography Open Database"}, "ground_state": {"method": "r²SCAN", "program": "our DFT code", "energy_above_hull_meV_per_atom": 0, "magnetic_order": "none"}, "notes_on_the_results": {"notes": ["The remaining notes are on the crystal's structure and ground state.", "The crystal's relaxation began in space group P321 with 36 atoms in the primitive cell, and ended within 0.03 Å of the higher symmetry of space group P-3m1.", "Learned potentials relaxed some other structures of this formula and put them higher, and DFT didn't calculate them, so one may still be lower."]}, "run_times": {"this_property": ["Our DFT code, r²SCAN single point with Bader charges (36 atoms, 72 k-points): 12 s on 16 vCPUs (AMD EPYC)."]}}